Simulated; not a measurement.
{"formula": "LaTiRh", "space_group": "P4/nmm", "property": "optical response and colour of a metal", "method": {"name": "r²SCAN", "program": "dft", "known_error": "In our tests on 21 metals, its reflectance near 633 nm missed the measured one by 4 percentage points in the median, but by 19 to 28 in copper, TiN and AuAl₂, and in an earlier test by 38 in VN."}, "notes": ["The spectrum is that of independent particles, without local fields or spin–orbit coupling. The free electrons' damping isn't calculated, but taken as 0.1 eV. The transitions between bands are smeared by 0.1 eV, and their lifetimes, which would smooth peaks and dips, are left out.", "A reflectance is a flat surface's at normal incidence, and the colour is that of its mirror reflection in daylight. They and ε are means over polarisations. The film is free-standing and has that mean ε, and the sunlight is AM1.5G. The sphere is far smaller than the wavelength, and a value for a range is a mean over photon energy. The dip is the lowest clear local minimum from 390 to 750 nm, and its place is only rough.", "r²SCAN misplaces the f levels of La, so the transitions from or to them are unreliable.", "The lowest plasmon is taken as the first energy at which ε₁ rises through zero with an ε₂ under 2, or under 5 if that zero is sharp. The strongest peak of energy loss can lie far higher. Over 8 eV ε₁ often grazes zero, so the plasmon can be many eV wide, and another zero could have counted. Its energy hasn't been tested against measurement."], "values": {"unscreened_plasma_energy_of_free_electrons_eV": 4.36, "least_unscreened_plasma_energy_over_polarisations_eV": 4.11, "polarisation_of_plasmon_and_onset": "along c", "lowest_plasmon_eV": 11.36, "interband_onset_eV": null, "reflectance_percent": {"450 nm": 51, "550 nm": 51, "633 nm": 47, "650 nm": 48}, "permittivity_at_633_nm": {"ε1": 5.6, "ε2": 17}, "dip_in_reflectance": {"wavelength_nm": 630, "reflectance_percent": 47}, "interband_ε2": {"0.5 eV": 42, "0.75 eV": 21, "1 eV": 21, "1.25 eV": 30, "1.5 eV": 23, "2 eV": 17, "3 eV": 15, "5 eV": 8.7}, "colour_CIELAB": {"L*": 77, "a*": -4, "b*": -1, "C*": 5}, "sunlight_absorbed_by_an_opaque_piece_percent": 44, "daylight_through_a_10_nm_film_percent": 21, "width_of_hyperbolic_range_eV": 0.0, "absorption_of_a_small_sphere_in_water_um2_per_um3": {"400 to 700 nm": 13, "700 to 1350 nm": 5.6}, "mean_interband_ε2_from_800_to_2500_nm": 26}, "structure": {"origin_choice": 2, "cell": {"a": 4.49, "c": 6.59}, "sites": [["La", "2c", 0.25, 0.25, 0.3729], ["Ti", "2a", 0.75, 0.25, 0], ["Rh", "2c", 0.25, 0.25, 0.8162]], "relaxed_in": "r²SCAN", "starting_structure": "a guess, made by putting other elements into a known structure and scaling its cell"}, "ground_state": {"method": "r²SCAN", "program": "dft", "energy_above_hull_meV_per_atom": 57, "magnetic_order": "none"}, "notes_on_the_results": {"notes": ["The free electrons' plasma energy is 4.36 eV (4.1 across c and 4.8 along c). The plasmon is given for light polarised along c, where the crystal conducts best. That polarisation's ε₁ first rises through zero at 1.94 eV, but with an ε₂ of 13 that is too damped to count as a plasmon. The lowest zero that is sharp, or has little loss, is the plasmon at 11.36 eV.", "Up to 8 eV, the mean ε₂ of the transitions between bands has local peaks of 31 at 1.3 eV and 24 at 2.4 eV. For light polarised along c, the ε₂ of the transitions between bands is already over 1 at 0.3 eV, the lowest energy that is looked at, so no onset is given. A clear window, in which it stays under 1 just above the plasmon, is looked for only where the plasmon lies under 5 eV.", "The absorption of a small sphere of it in water has no strong, clear peak between 0.5 and 5 eV, but rises to 59 μm² per μm³ by 5 eV. The sphere's plasmon needs ε₁ near −3.5 and a small ε₂.", "From 3.18 eV to 3.86 eV, ε₁ is negative for one polarisation and positive for another, and that is the widest of several such stretches. But to count as hyperbolic it has to be larger in size than ε₂ in both, and no such range is 0.05 eV wide. Within that stretch it comes nearest at 3.47 eV, where ε is −2.4 + 16i across c and 2.3 + 15i along c."]}, "run_times": {"this_property": ["r²SCAN single point with independent-particle optics (6 atoms, 490 k-points, 245-point k-mesh for the optics, 124 bands, k·p interpolation between the k-points): 72 s on 4 vCPUs (AMD EPYC)."]}}